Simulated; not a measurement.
{"material": "R-3m YOF(0001) on monolayer GaSe", "what": "A dielectric film's permittivity, and the inverse capacitance of its ideal interface, calculated in r²SCAN+rVV10", "check_against_measurements": "The interface capacitance from this method failed its check against measurements, so it is only an ideal, abrupt interface's and shouldn't be taken for a real device's. On six measured capacitors it did worse than guessing, being about 60 m²/F too low for two of amorphous Al₂O₃, for which sapphire stood in, and from 7 too low to 9 too high for the others. The permittivities were far better than guessing, but also missed the bars that were set beforehand: the static one through a few crystals with soft modes, and the electronic one narrowly.", "cell": {"method": "Both lattices are from r²SCAN+rVV10 in VASP, and the channel is strained to fit the film. This is the pair's smallest fit, whose faces needn't be those that would grow. The learned potential PET-MAD, with D3's dispersion, relaxed 32 placings and chose the endings and how the two lie, on a thicker channel that was then cut to one layer. r²SCAN+rVV10 in our DFT code then relaxed the stack to 0.01 eV/Å, within any symmetry that it nearly had, and with the channel's furthest plane of atoms held where that potential left it. The DFT runs have no spin. It wasn't searched for unstable modes, and nothing tests whether the two would react.", "film": {"bulk_lattice_lengths_A": [3.786, 3.786, 18.832], "atoms": 24, "thickness_between_outer_atoms_A": 23.7, "plane_at_the_interface_before_relaxing": "1 F"}, "channel": {"bulk_lattice_lengths_A": [3.76, 3.76, 16.028], "atoms": 4, "thickness_between_outer_atoms_A": 4.7, "plane_at_the_interface_before_relaxing": "1 Se", "strain_in_the_plane": "+0.7% and +0.7%"}, "shortest_distance_across": "3.26 Å, from the channel's Se to the film's F"}, "warnings": ["The film meets the channel with a bare cut of its crystal, whose atoms lack neighbours. A real, passivated face may lie further off, and each Å of vacuum adds 11.3 m²/F."], "definitions": "The permittivity is along the film's normal. For a film of thickness t, 1/C per area is t/(ε ε₀) plus this one interface's inverse capacitance, and a capacitor's other interface adds its own. t counts from where the film would begin if all its atoms had the density of its middle, and each Å by which that plane is moved into the film adds 11.29/ε m²/F. A negative value only means that the film acts thinner than t. The added oxide thickness is the same quantity in Å of SiO₂. The channel's quantum capacitance is left out, and is a further term in series, which can be far larger. Here t counts from 1.73 Å above the channel's highest atom. Our DFT code's own output counts t from the input's dielectric_boundary, midway between the two sides, so it prints another value.", "with_relaxed_ions": {"method": "r²SCAN+rVV10, on 8×8 k-points with 0.026 eV of Fermi–Dirac smearing. A charged sheet over the film draws in 3×10¹² electrons per cm², and the values come from a straight line through the potential's change in the film. The ions relax in its field, at 0 K, with the film free along its normal and in shear but clamped in its plane. Constant forces cancel those that the first relaxation left.", "program": "Our DFT code (PAW, 500 eV)", "known_error": "The permittivity was a median of 4% from measurements at room temperature, on 39 crystals, but four of the five measured above 30 came out 18 to 110% too high. The inverse capacitance failed its check, and in trials on about 40 stacks a thicker film, a tighter relaxation or an electrode's finer k-mesh moved it by up to 0.8 m²/F, but for one that then fell into another structure.", "warnings": ["Some of these results are doubtful; see the notes after them."], "errors_from_the_lines_bend_and_any_leak_alone": {"permittivity": 0.8, "inverse_capacitance_m2_per_F": 1.0}, "static_permittivity": 11.3, "inverse_interface_capacitance_m2_per_F": 6.1, "added_oxide_thickness_A": 2.1, "notes_on_the_results": {"warnings": ["The gate stack's results may be inaccurate because the permittivity varies by 7.3% near the middle of the film. Use a thicker film of one material."]}}, "with_frozen_ions": {"method": "r²SCAN+rVV10, on 8×8 k-points with 0.026 eV of Fermi–Dirac smearing. A charged sheet over the film draws in 3×10¹² electrons per cm², and the values come from a straight line through the potential's change in the film. The ions are frozen.", "program": "Our DFT code (PAW, 500 eV)", "known_error": "The permittivity was 5% too high on average, against 36 measured crystals. This inverse capacitance wasn't compared with measurements. A k-mesh twice as fine moved it by up to 0.3 m²/F on ten electrodes. VASP repeated it within 0.5 on five of the six stacks that had a value in both codes.", "warnings": ["Some of these results are doubtful; see the notes after them."], "why_null": "The inverse capacitance's own estimated error is 1.7 m²/F.", "errors_from_the_lines_bend_and_any_leak_alone": {"permittivity": 0.1, "inverse_capacitance_m2_per_F": 2.0}, "electronic_permittivity": 3.11, "inverse_interface_capacitance_m2_per_F": null, "added_oxide_thickness_A": null, "notes_on_the_results": {"warnings": ["The gate stack's results may be inaccurate because the permittivity varies by 3.5% near the middle of the film. Use a thicker film of one material."]}}, "bulk_crystal": {"method": "The dielectric response of the film's bulk crystal in r²SCAN+rVV10, along the film's normal, at 0 K and in a fixed cell", "program": "our DFT code", "known_error": "Against measurements, the electronic value was 5% too high on average (41 crystals). The static one was a median of 5% off (43), but up to 60% too high where a mode is soft, and over three times too high in rutile.", "pressure_at_this_lattice_GPa": 0.0, "static_permittivity": 11.3, "electronic_permittivity": 3.11}, "structure": {"about": "As relaxed above. The first 24 atoms are the film's.", "cell_in_the_plane_A": [[3.786, 0.0], [-1.893, 3.279]], "symbols": "F Y O O Y F F Y O O Y F F Y O O Y F F Y O O Y F Se Ga Ga Se", "positions_A": "0.00 2.18 36.86; -1.89 3.28 35.80; 1.89 1.09 35.23; 0.00 0.00 33.55; 1.89 1.09 32.99; 0.00 2.18 31.94; 1.89 1.09 30.58; 0.00 2.18 29.53; 0.00 0.00 28.98; 0.00 2.18 27.26; -1.89 3.28 26.71; 1.89 1.09 25.66; 1.89 3.28 24.31; 1.89 1.09 23.26; 0.00 2.18 22.71; 1.89 1.09 20.99; 0.00 2.18 20.44; 0.00 0.00 19.39; 0.00 2.18 18.03; 1.89 3.28 16.98; 1.89 1.09 16.42; 1.89 3.28 14.73; 1.89 1.09 14.17; 0.00 2.18 13.12; 1.89 1.09 6.00; -1.89 3.28 7.14; 1.89 3.28 9.58; 1.89 1.09 10.70"}, "run_times": ["structure search with the learned potential PET-MAD and D3 (32 atoms): 122 s on 16 vCPUs (AMD EPYC).", "r²SCAN+rVV10 relaxation of the stack in our DFT code (28 atoms): 26 s on 16 vCPUs (AMD EPYC).", "r²SCAN+rVV10 gating of the stack with frozen ions in our DFT code (28 atoms): 56 s on 16 vCPUs (AMD EPYC).", "r²SCAN+rVV10 gating of the stack with relaxed ions in our DFT code (28 atoms): 118 s on 16 vCPUs (AMD EPYC).", "r²SCAN+rVV10 dielectric response of the bulk crystal in our DFT code (6 atoms): 47 s on 16 vCPUs (AMD EPYC)."]}